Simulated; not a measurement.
{"material": "Nb(110) on CaTiO₃(001) (orthorhombic perovskite structure)", "family": "metal films on oxides and halides", "design": {"metal": "Nb(110)", "substrate": "CaTiO3(001)"}, "interface": "Nb(110) on CaTiO₃(001) (orthorhombic perovskite structure)", "metal_structure": "bcc", "model": "A clean film on a clean face, at 0 K. It is strained to a common cell with at least six of its atoms to a layer, and never to a smaller one or a multiple of that, even where the two lattices match, so it usually meets the face at many different sites. The work of adhesion is the work to part them, or twice the metal's surface energy if that is less. The contact angle follows from it by the Young–Dupré equation.", "method": "r²SCAN+rVV10 with PAW at 450 eV, in the DFT code. The learned potential PET-MAD searched for the face's reconstruction and the film's placing, and DFT relaxed the lowest that it found, with the ceramic's lower half held and the film's outer layers rigid. There is no dipole correction. Each material's crystal and surface energy, and an insulator's band edges, were calculated once beforehand, and aren't among this design's timed runs.", "check_against_measurements": {"summary": "The work of adhesion was compared with published wetting, mostly read at second hand (Harding 1970, Ogino 1973, Li 1992, Gladkikh 2015, and others). Nearly all is of liquid drops, whose works were divided by 0.78, the median ratio of the liquids' measured tensions to the calculated surface energies. On 46 pairs, changes were 0.73 J/m² off, against 0.84 for predicting none, but changes of substrate alone were no better than predicting none, and Fe, Co and Ni on silica came out about 1 J/m² too low. So the least change is supported only for a change of metal. A single contact angle, fitted to all pairs, does better, at 0.60. Pairs that reacted in the laboratory were left out, though some are allowed here, such as Ti on MgO. The angle was not scored, and the height and the barrier are unchecked. Three pairs that were found later, on Y₂O₃ and BaTiO₃, were missed by 0.4 to 0.6 J/m², and leave those figures nearly as they are. Only 16 of the listed crystals were compared, so the rest are unchecked, as are films of Sb, Bi and compounds.", "properties": {"work of adhesion": {"bar": "missed, with an error in a change of 0.73 J/m² where at most 0.45 was allowed, and 73% of signs right where 80% were needed", "least_change_taken_as_resolved": "0.8 J/m²"}}, "failed": {"a work of adhesion's change between two substrates": "an error in a change of 0.68 J/m², against a bar of 0.45 and 0.60 for predicting no change"}}, "warnings": ["A barrier below about 1 eV may be no barrier at all, since r²SCAN's Fermi level stops near its own conduction edge, which lies up to 0.8 eV below HSE06's.", "There is no Hubbard U, and no spin unless the metal is a magnet, so electrons that pass to the oxide's cations are poorly described."], "work_of_adhesion_J_per_m2": 2.07, "work_to_part_J_per_m2": 2.07, "work_to_part_before_sides_relax_J_per_m2": 4.28, "work_to_part_by_PET_MAD_J_per_m2": 1.68, "given_back_as_sides_relax_J_per_m2": {"film": 0.24, "ceramic": 1.97}, "contact_angle_degrees": 99, "metal_surface_energy_J_per_m2": 2.48, "ceramic_surface_energy_mean_of_both_faces_J_per_m2": 1.35, "first_layer_above_highest_ceramic_atom_angstrom": 1.46, "first_layer_to_nearest_ceramic_atom": {"Nb–O": {"least_angstrom": 2.01, "mean_angstrom": 2.3, "film_atoms": 11, "film_atoms_near_the_least": 9, "near_means_within_angstrom": 0.35}, "Nb–Ca": {"least_angstrom": 3.13, "mean_angstrom": 3.44, "film_atoms": 11, "film_atoms_near_the_least": 7, "near_means_within_angstrom": 0.35}, "Nb–Ti": {"least_angstrom": 2.82, "mean_angstrom": 3.37, "film_atoms": 11, "film_atoms_near_the_least": 5, "near_means_within_angstrom": 0.35}}, "in_the_top_angstrom_of_a_cell_of_the_bare_face": "4 O, 2 Ca and 2 Ti", "area_angstrom2": 82.7, "film_principal_strains": [-0.0055, -0.0156], "angle_as_laid_between_film_shortest_in_plane_bond_and_face_shortest_repeat_degrees": 29.2, "k_mesh": [5, 2, 1], "electron_barrier_with_HSE06_edges_eV": 0.01, "ceramic_HSE06_gap_on_its_mesh_eV": 3.94, "barrier_range_over_the_middle_atoms_eV": 1.02, "barrier_definition": "The bulk's HSE06 conduction edge, lined up on the electrostatic potential at the slab's middle atoms, less the slab's r²SCAN+rVV10 Fermi level. The range is the span of those atoms' line-ups. That span is between single sites of a thin, relaxed slab, and isn't the mean's error. In 173 test designs the innermost atoms alone moved the mean by at most about 0.25 eV.", "bulk_HSE06_and_r2SCAN_edges_seconds_on_16_CPUs": 83, "crystals": ["CaTiO₃ is indexed in Pnma, with a = 5.435 Å, b = 7.608 Å, c = 5.350 Å, as DFT relaxed it. It started from the Crystallography Open Database's entry 1567488, which PET-MAD relaxed first."], "structure_relaxed_by_PET_MAD": {"cell_angstrom": [[5.435, 0.0, 0.0], [0.0, 15.216, 0.0], [0.0, 0.0, 29.884]], "elements": ["O", "O", "O", "O", "O", "O", "Ca", "Ca", "Ti", "Ti", "Ti", "Ti", "Ca", "Ca", "O", "O", "O", "O", "O", "O", "O", "O", "O", "O", "O", "O", "Ca", "Ca", "Ti", "Ti", "Ti", "Ti", "Ca", "Ca", "O", "O", "O", "O", "O", "O", "O", "O", "O", "O", "O", "O", "Ca", "Ca", "Ti", "Ti", "Ti", "Ti", "Ca", "Ca", "O", "O", "O", "O", "O", "O", "O", "O", "O", "O", "O", "O", "Ca", "Ca", "Ti", "Ti", "Ti", "Ti", "Ca", "Ca", "O", "O", "O", "O", "O", "O", "Nb", "Nb", "Nb", "Nb", "Nb", "Nb", "Nb", "Nb", "Nb", "Nb", "Nb", "Nb", "Nb", "Nb", "Nb", "Nb", "Nb", "Nb", "Nb", "Nb", "Nb", "Nb", "Nb", "Nb", "Nb", "Nb", "Nb", "Nb", "Nb", "Nb", "Nb", "Nb", "Nb", "Nb", "Nb", "Nb", "Nb", "Nb", "Nb", "Nb", "Nb", "Nb", "Nb", "Nb"], "positions_angstrom": [[4.517, 3.744, 5.5], [4.517, 11.352, 5.5], [4.517, 0.058, 5.5], [4.517, 7.666, 5.5], [2.549, 5.705, 5.98], [2.549, 13.313, 5.98], [0.227, 1.901, 6.401], [0.227, 9.509, 6.401], [3.031, 15.163, 6.432], [3.031, 7.555, 6.432], [3.031, 3.855, 6.432], [3.031, 11.463, 6.432], [0.188, 5.705, 6.199], [0.188, 13.313, 6.199], [2.591, 1.901, 6.447], [2.591, 9.509, 6.447], [1.121, 3.99, 7.495], [1.121, 11.598, 7.495], [1.121, 7.42, 7.495], [1.121, 15.028, 7.495], [3.794, 4.058, 8.058], [3.794, 11.666, 8.058], [3.794, 7.352, 8.058], [3.794, 14.96, 8.058], [5.297, 1.902, 8.684], [5.297, 9.509, 8.684], [2.568, 5.705, 9.132], [2.568, 13.313, 9.132], [0.14, 0.014, 9.054], [0.14, 7.622, 9.054], [0.14, 3.789, 9.054], [0.14, 11.397, 9.054], [2.972, 1.901, 9.134], [2.972, 9.509, 9.134], [0.127, 5.705, 9.452], [0.127, 13.313, 9.452], [1.579, 3.496, 10.22], [1.579, 11.104, 10.22], [1.579, 0.308, 10.22], [1.579, 7.916, 10.22], [4.311, 3.537, 10.723], [4.328, 11.143, 10.746], [4.311, 0.267, 10.725], [4.318, 7.868, 10.725], [2.819, 5.708, 11.444], [2.828, 13.307, 11.416], [0.234, 1.892, 11.69], [0.231, 9.471, 11.728], [2.779, -0.011, 11.795], [2.761, 7.614, 11.801], [2.774, 3.799, 11.761], [2.781, 11.418, 11.785], [5.292, 5.757, 11.758], [5.296, 13.306, 11.757], [2.591, 1.901, 12.14], [2.61, 9.52, 12.137], [1.144, 4.133, 12.99], [1.212, 11.777, 13.033], [1.212, 7.293, 13.014], [1.165, 14.88, 12.964], [3.794, 4.107, 13.435], [3.877, 11.698, 13.474], [3.921, 7.339, 13.457], [3.842, 14.873, 13.434], [5.185, 1.891, 14.006], [5.395, 9.507, 14.076], [2.467, 5.753, 14.307], [2.491, 13.338, 14.492], [-0.015, 15.263, 14.438], [-0.034, 7.59, 14.634], [-0.069, 3.788, 14.434], [-0.0, 11.338, 14.454], [2.774, 1.964, 14.359], [2.848, 9.485, 14.352], [5.695, 5.67, 15.258], [5.675, 13.33, 15.279], [1.25, 3.182, 15.716], [1.67, 10.918, 15.806], [1.595, 0.388, 15.629], [1.815, 7.993, 15.767], [7.779, 3.714, 17.31], [5.2, 2.488, 17.184], [8.246, 0.846, 17.277], [6.828, 6.522, 17.271], [4.522, 5.314, 17.101], [6.218, 9.32, 17.133], [3.694, 8.033, 17.181], [5.938, 12.152, 17.143], [8.778, 10.847, 17.234], [5.686, 14.854, 17.164], [8.588, 13.454, 17.722], [9.057, 3.104, 19.665], [6.584, 1.767, 19.578], [4.106, 0.354, 19.696], [8.427, 5.889, 19.622], [6.029, 4.502, 19.587], [7.885, 8.633, 19.573], [5.426, 7.26, 19.589], [7.425, 11.358, 19.649], [4.935, 9.976, 19.625], [6.986, 14.204, 19.672], [4.544, 12.741, 19.726], [7.475, 3.794, 22.053], [5.004, 2.411, 22.053], [7.969, 1.028, 22.053], [6.981, 6.561, 22.053], [4.51, 5.178, 22.053], [6.487, 9.327, 22.053], [4.016, 7.944, 22.053], [5.992, 12.094, 22.053], [8.957, 10.71, 22.053], [5.498, 14.86, 22.053], [8.463, 13.477, 22.053], [8.957, 3.103, 24.384], [6.487, 1.72, 24.384], [4.016, 0.336, 24.384], [8.463, 5.869, 24.384], [5.993, 4.486, 24.384], [7.969, 8.636, 24.384], [5.498, 7.252, 24.384], [7.475, 11.402, 24.384], [5.004, 10.019, 24.384], [6.981, 14.169, 24.384], [4.51, 12.785, 24.384]]}, "structure_relaxed_by_DFT": {"cell_angstrom": [[5.435, 0.0, 0.0], [0.0, 15.216, 0.0], [0.0, 0.0, 29.884]], "elements": ["O", "O", "O", "O", "O", "O", "Ca", "Ca", "Ti", "Ti", "Ti", "Ti", "Ca", "Ca", "O", "O", "O", "O", "O", "O", "O", "O", "O", "O", "O", "O", "Ca", "Ca", "Ti", "Ti", "Ti", "Ti", "Ca", "Ca", "O", "O", "O", "O", "O", "O", "O", "O", "O", "O", "O", "O", "Ca", "Ca", "Ti", "Ti", "Ti", "Ti", "Ca", "Ca", "O", "O", "O", "O", "O", "O", "O", "O", "O", "O", "O", "O", "Ca", "Ca", "Ti", "Ti", "Ti", "Ti", "Ca", "Ca", "O", "O", "O", "O", "O", "O", "Nb", "Nb", "Nb", "Nb", "Nb", "Nb", "Nb", "Nb", "Nb", "Nb", "Nb", "Nb", "Nb", "Nb", "Nb", "Nb", "Nb", "Nb", "Nb", "Nb", "Nb", "Nb", "Nb", "Nb", "Nb", "Nb", "Nb", "Nb", "Nb", "Nb", "Nb", "Nb", "Nb", "Nb", "Nb", "Nb", "Nb", "Nb", "Nb", "Nb", "Nb", "Nb", "Nb", "Nb"], "positions_angstrom": [[4.517, 3.744, 5.5], [4.517, 11.352, 5.5], [4.517, 0.058, 5.5], [4.517, 7.666, 5.5], [2.549, 5.705, 5.98], [2.549, 13.313, 5.98], [0.227, 1.901, 6.401], [0.227, 9.509, 6.401], [3.031, 15.163, 6.432], [3.031, 7.555, 6.432], [3.031, 3.855, 6.432], [3.031, 11.463, 6.432], [0.188, 5.705, 6.199], [0.188, 13.313, 6.199], [2.591, 1.901, 6.447], [2.591, 9.509, 6.447], [1.121, 3.99, 7.495], [1.121, 11.598, 7.495], [1.121, 7.42, 7.495], [1.121, 15.028, 7.495], [3.794, 4.058, 8.058], [3.794, 11.666, 8.058], [3.794, 7.352, 8.058], [3.794, 14.96, 8.058], [5.297, 1.902, 8.684], [5.297, 9.509, 8.684], [2.568, 5.705, 9.132], [2.568, 13.313, 9.132], [0.14, 0.014, 9.054], [0.14, 7.622, 9.054], [0.14, 3.789, 9.054], [0.14, 11.397, 9.054], [2.972, 1.901, 9.134], [2.972, 9.509, 9.134], [0.127, 5.705, 9.452], [0.127, 13.313, 9.452], [1.579, 3.496, 10.22], [1.579, 11.104, 10.22], [1.579, 0.308, 10.22], [1.579, 7.916, 10.22], [4.316, 3.524, 10.705], [4.336, 11.136, 10.726], [4.317, 0.276, 10.709], [4.327, 7.872, 10.712], [2.82, 5.706, 11.441], [2.838, 13.311, 11.421], [0.252, 1.895, 11.667], [0.232, 9.474, 11.748], [2.793, -0.001, 11.777], [2.764, 7.617, 11.783], [2.791, 3.795, 11.75], [2.784, 11.406, 11.771], [5.281, 5.781, 11.752], [5.279, 13.282, 11.751], [2.589, 1.901, 12.145], [2.619, 9.516, 12.126], [1.119, 4.135, 12.957], [1.206, 11.757, 13.007], [1.199, 7.3, 13.002], [1.145, 14.868, 12.943], [3.782, 4.117, 13.439], [3.889, 11.685, 13.468], [3.919, 7.33, 13.458], [3.824, 14.891, 13.447], [5.189, 1.897, 13.969], [5.383, 9.502, 14.125], [2.46, 5.754, 14.267], [2.485, 13.317, 14.409], [0.006, 15.261, 14.386], [-0.022, 7.576, 14.605], [-0.044, 3.784, 14.379], [0.022, 11.352, 14.448], [2.784, 1.957, 14.355], [2.853, 9.478, 14.325], [5.673, 5.651, 15.212], [5.697, 13.324, 15.212], [1.208, 3.206, 15.701], [1.694, 10.921, 15.766], [1.509, 0.451, 15.631], [1.812, 7.979, 15.72], [7.748, 3.713, 17.305], [5.159, 2.445, 17.172], [8.182, 0.836, 17.278], [6.837, 6.512, 17.231], [4.495, 5.291, 17.109], [6.224, 9.338, 17.1], [3.705, 8.001, 17.16], [5.908, 12.164, 17.136], [8.791, 10.846, 17.209], [5.593, 14.857, 17.172], [8.551, 13.45, 17.62], [9.063, 3.109, 19.61], [6.577, 1.758, 19.558], [4.104, 0.358, 19.652], [8.438, 5.887, 19.58], [6.011, 4.518, 19.562], [7.896, 8.642, 19.53], [5.434, 7.276, 19.561], [7.405, 11.358, 19.597], [4.932, 10.002, 19.555], [6.99, 14.19, 19.624], [4.512, 12.766, 19.647], [7.475, 3.804, 21.953], [5.004, 2.42, 21.953], [7.969, 1.037, 21.953], [6.981, 6.57, 21.953], [4.51, 5.187, 21.953], [6.487, 9.336, 21.953], [4.016, 7.953, 21.953], [5.993, 12.103, 21.953], [8.957, 10.72, 21.953], [5.499, 14.869, 21.953], [8.463, 13.486, 21.953], [8.957, 3.112, 24.283], [6.487, 1.729, 24.283], [4.016, 0.345, 24.283], [8.463, 5.878, 24.283], [5.993, 4.495, 24.283], [7.969, 8.645, 24.283], [5.499, 7.262, 24.283], [7.475, 11.411, 24.283], [5.004, 10.028, 24.283], [6.981, 14.178, 24.283], [4.51, 12.794, 24.283]]}, "notes_on_the_results": {"warnings": ["The ceramic's top, from which the height is taken, is at its highest O, and 0.37 Å above the bare face's. Of the atoms in its outer 1 Å, 6 of 8 O have risen by 0.24 to 0.37 Å, 1 of 4 Ti has risen by 0.15 Å, 2 of 8 O have sunk by 0.32 to 0.47 Å and 4 of 4 Ca have sunk by 0.14 to 0.44 Å. The rest have kept their heights within 0.1 Å."]}, "run_times": ["search of a film's placings with PET-MAD (124 atoms): 197 s on 16 vCPUs (AMD EPYC).", "r²SCAN+rVV10 relaxation of a slab, 5 runs (44 to 124 atoms): 108 to 1,118 s each on 16 vCPUs (AMD EPYC, Intel Xeon).", "r²SCAN+rVV10 levels of a slab (124 atoms): 119 s on 16 vCPUs (Intel Xeon)."]}